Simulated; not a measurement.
{"formula": "RbCuZrSe3", "space_group": "Cmcm", "property": "relaxed structure and ground state", "method": {"name": "r²SCAN", "program": "dft", "in_general": "The crystal is relaxed with density functional theory in a plane-wave PAW code, using r²SCAN, a meta-GGA functional, with spin. DFT starts from a learned potential's guess (PET-MAD or PET-OMat) where that lies near the starting structure, and from the starting structure too where the guess goes far. A few collinear magnetic orders are tried wherever a moment survives, and the relaxation keeps the starting symmetry unless such an order lowers it. All this is at 0 K, for perfectly ordered crystals, without zero-point energy, spin–orbit coupling, a Hubbard U or long-range dispersion forces."}, "values": {"volume_Å3_per_atom": 25.56, "density_g_per_cm3": 5.17, "formation_energy_eV_per_atom": -1.329, "cohesive_energy_eV_per_atom": 4.32, "band_gap_eV": 0.51, "least_direct_gap_eV": 0.51, "magnetic_order": "none"}, "structure": {"cell": {"a": 3.913, "b": 15.323, "c": 10.232}, "sites": [["Rb", "4c", 0, 0.254, 0.25], ["Cu", "4c", 0, 0.533, 0.25], ["Zr", "4a", 0, 0, 0], ["Se", "4c", 0, 0.9375, 0.25], ["Se", "8f", 0, 0.3817, 0.5528]], "relaxed_in": "r²SCAN", "starting_structure": "a calculated one from the Alexandria database", "before_relaxation": {"space_group": "Cmcm", "cell": {"a": 3.933, "b": 15.591, "c": 10.269}, "sites": [["Rb", "4c", 0, 0.2526, 0.25], ["Cu", "4c", 0, 0.5312, 0.25], ["Zr", "4a", 0, 0, 0], ["Se", "4c", 0, 0.9361, 0.25], ["Se", "8f", 0, 0.3829, 0.5531]]}}, "notes_on_the_results": {"notes": ["Relaxed RbCuZrSe₃: space group Cmcm, 12 atoms in the primitive cell, 25.56 Å³ per atom, 5.17 g/cm³", "Neighbours: Rb has 8 Se (2 at 3.43, 4 at 3.50 and 2 at 3.67 Å). Cu has 4 Se (2 at 2.40 and 2 at 2.44 Å) and 4 Zr at 3.26 Å [CuSe₄ tetrahedron, angles 106 to 114°]. Zr has 6 Se (4 at 2.72 and 2 at 2.73 Å) and 4 Cu at 3.26 Å [ZrSe₆ octahedron]. Se1 has 2 Cu at 2.44 Å (106° apart), 2 Zr at 2.73 Å and 2 Rb at 3.43 Å. Se2 has 1 Cu at 2.40 Å, 2 Zr at 2.72 Å and 3 Rb (2 at 3.50 and 1 at 3.67 Å). The shortest Rb–Cu distance is 3.91 Å, Rb–Rb 3.91 Å, Cu–Cu 3.91 Å and Zr–Zr 3.91 Å.", "Formation energy: −1.329 eV per atom, from bcc Rb (space group Im-3m), fcc Cu (space group Fm-3m), ω-Zr (space group P6/mmm, lower in r²SCAN than its usual form) and trigonal Se (space group P3_121).", "Magnetism: no moments survive from a start with parallel spins.", "Band gap (r²SCAN): 0.51 eV, direct, at Γ."]}, "run_times": {"this_calculation": ["The learned potential PET-MAD, first guess at the structure, which DFT may not use (12 atoms): 10 s on 4 vCPUs (Intel Xeon).", "r²SCAN single point, 3 runs (12 atoms): from 16 s (48 k-points, spin-polarised) to 20 s (120 k-points) on 4 vCPUs, summing to 52 s.", "r²SCAN relaxation (12 atoms, 81 k-points, 4 steps): 8 s on 16 vCPUs (AMD EPYC).", "r²SCAN single point with band energies (12 atoms, 80 k-points, bands at 99 k-points): 18 s on 16 vCPUs (AMD EPYC).", "r²SCAN single point with band energies (12 atoms, 80 k-points, bands at 8 k-points): 18 s on 4 vCPUs (Intel Xeon).", "Together these used 12 vCPU-minutes."]}}